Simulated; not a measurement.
{"formula": "PbAs2O6", "space_group": "P-31m", "property": "point defect", "of": {"defect": "Pr on Pb's site"}, "method": {"name": "r²SCAN supercell at one k-point, searched from several starting structures in PBEsol, relaxed in VASP, given its energies by single points in our DFT code, corrected for its size, and set against HSE06's band edges, with the 4f electrons of Pr held in the core, as many as Pr³⁺ has", "program": "VASP 6.6.1 for the supercells' structures, with our DFT code for their energies, our DFT code for the band edges and the permittivity, and pydefect 0.10.1 for the correction", "known_error": "This sort of defect wasn't checked systematically, but donors' levels deeper than 0.1 eV were 0.4 eV from measured ones on average, and anion vacancies' 0.6 eV; any level at which the 4f shell of Pr gains or loses an electron is missing, and so is any charge that needs one; formation energies were 0.5 eV off for Schottky and Frenkel pairs, nearly all in halides, and a like calculation of neutral oxygen vacancies was 0.8 eV off. All those tests but the oxygen vacancies' had VASP's energies for the supercells, and not our DFT code's. The cells weren't relaxed again in our DFT code, which would usually change the energies only slightly."}, "notes": ["Charges from +1 to −1 were calculated, in a supercell of 72 atoms whose images lie 9.8 Å apart. There, at one mean-value k-point, away from Γ, VASP relaxed ten defect structures with PBEsol, and then, with r²SCAN, the best at each charge that the defect held. A relaxation stops, often at its first step in the second functional, once it is predicted to gain under 4 meV more in the first or 8 meV in the second, and that gain is counted. One that runs out of steps may have up to 50 meV left. The size correction (after Kumagai and Oba) uses a static permittivity of 15 to 26 by axis.", "The competing phases have Pr only as trivalent, so a real phase with another valence could raise the defect's least cost.", "Only the nearest neighbours are listed, so longer bonds may be left out. In such a compound of Pb, HSE06's gap may be too wide as well as too narrow, and the levels' depths err with it. The edges' error also passes into the formation energies of charged states, and of those with a shallow or localised carrier.", "The remaining notes are on the crystal's structure and ground state.", "The gap in r²SCAN is typically 20 to 30% too narrow, by our tests.", "With spin–orbit coupling a gap in r²SCAN is usually too narrow, so it needn't be nearer the real one than the gap without."], "caution": "Some of these results are doubtful; see the notes after them.", "structure": {"cell": {"a": 4.889, "c": 5.528}, "sites": [["Pb", "1a", 0, 0, 0], ["As", "2d", "1/3", "2/3", 0.5], ["O", "6k", 0.3841, 0, 0.3127]], "relaxed_in": "r²SCAN", "starting_structure": "a calculated one from the Materials Project"}, "values": {"host_band_gap_eV": 3.86, "stable_charges": null, "transition_levels": [{"charges": "+1/0", "above_valence_band_eV": null, "below_conduction_band_eV": null}, {"charges": "0/-1", "above_valence_band_eV": null, "below_conduction_band_eV": null}], "formation_energy_with_fermi_level_at_valence_band_top_eV": {"+1": -1.13, "0": null, "-1": 5.53}, "formation_energy_with_fermi_level_in_mid_gap_eV": 0.8, "growth_for_these_energies": {"favours_the_defect": "most", "chemical_potentials_from_elements_at_0_K_eV": {"Pr": -9.41, "Pb": -2.9}, "in_equilibrium_with": ["solid AsO₂ from the Materials Project", "solid PrAsO₄ from the Materials Project"]}, "unpaired_electrons_outside_4f_shells": {"+1": 0, "0": 1, "-1": 0}}, "ground_state": {"method": "r²SCAN", "program": "our DFT code", "energy_above_hull_meV_per_atom": 0, "magnetic_order": "none"}, "notes_on_the_results": {"notes": ["Aligned by the mean electrostatic potential, HSE06's valence-band top lies 0.49 eV below r²SCAN's, and its conduction-band bottom 0.39 eV above r²SCAN's, whose gap is 2.99 eV with the supercell's settings. These values leave out spin–orbit coupling, which narrows the ground state's gap by 0.17 eV. Unless it is said below, a deep level stays put while those edges move, so its depth changes by that edge's shift.", "The formation energies and levels are from single points in our DFT code with r²SCAN, at the same k-point, on the structures that VASP relaxed: the perfect cell's and the defect's at charges of +1, 0 and −1, and also as the trapped electron distorts it. The elements' energies are our DFT code's too, as the chemical potentials are. The structures, the spins, the orbitals that decide which states count and the relaxation that follows a capture are VASP's. So are r²SCAN's own gap and band edges above. Our DFT code holds the 4f electrons of Pr in the core too, with an f projector that was set by agreement with VASP.", "At a charge of +1, it has 6 O at 2.49 Å, where Pb had 6 O at 2.55 Å. At a charge of −1, it has 6 O at 2.26 to 2.59 Å, where Pb had 6 O at 2.55 Å. At a charge of 0 the defect has the localised electron. 30% of its orbital is on one As, with 60% in all on six O nearby. The As's 6 bonds to O, of 1.83 to 1.87 Å, lengthen by between 0.07 and 0.19 Å.", "The following capture's numbers are only for information, and aren't settled, since the energy of one of its two charges isn't. At a charge of 0 the defect can capture a hole from the valence-band top, which frees 3.31 eV. The atoms then move, by 2.4 amu^½ Å in mass-weighted distance, and give 1.51 eV to phonons, so the emission peaks at 1.80 eV. Of that relaxation, 0.29 eV is the correction for the cell's size, mostly for the ions' polarisation beyond it. The motion and its forces are only those within the cell. By the forces that set off that motion, the phonons' mean energy is 67 meV, and so the Huang–Rhys factor is 23. That makes the band 0.75 eV wide at half its height in the cold, and 0.81 eV at 300 K. The two states' parabolas cross 0.54 eV up, which is the classical barrier to capture without light. Any error in HSE06's gap passes into these energies.", "The 4f electrons of Pr are held in the core, so any band edge, level or trapping that they would bring is left out. At a charge of −1 the extra electrons spread widely from each of the search's usual starting structures that settled in PBEsol, whose conduction band lies too low. So three distorted starting structures were relaxed again at a k-point where that band lies 0.49 eV higher. The lowest structure that kept those electrons localised was relaxed in r²SCAN at the usual k-point, and kept them there too.", "At a charge of 0 the electron is loosely trapped. In our tests such ones came out up to 1.1 eV deeper than in HSE06, so that charge's energy and levels aren't settled.", "These numbers aren't settled, and are only for information. The charges that came out stable are +1, 0 and −1. With the Fermi level at the valence-band top, the formation energy came out at 2.18 eV at a charge of 0. A localised carrier's energy is from an orbital of the distorted cell without it, and moves with its band edge from r²SCAN to HSE06. Counted from the valence-band top, the runs put the level (+1/0) at 3.31 eV and the level (0/−1) at 3.35 eV.", "O₂ is taken as no richer than at 1000 K and 1 bar, and all else is at 0 K. With the Fermi level less than 1.13 eV above the valence-band top its energy is below zero, so it would form until it had pushed the Fermi level back."]}, "run_times": {"this_property": ["Our DFT code, r²SCAN single point (9 atoms, 81 k-points): 6 s on 4 vCPUs (Intel Xeon).", "Our DFT code, HSE06 single point with band energies (9 atoms, 4×4×4 k-mesh, bands at 1 k-point): 9 s on 16 vCPUs (Intel Xeon).", "Our DFT code, r²SCAN single point with band energies (9 atoms, 6×6×6 k-mesh, bands at 4 k-points): 6 s on 4 vCPUs (Intel Xeon).", "Our DFT code, r²SCAN DFPT Γ-point phonons, permittivity and Born charges with their ground state (9 atoms, 81 k-points, further k-points of its own for the field's response): 8 s on 16 vCPUs (AMD EPYC).", "pydefect, finite-size charge corrections, 14 runs: 2 to 5 s each on 4 vCPUs, summing to 44 s.", "Our DFT code, r²SCAN single point, 4 runs (72 atoms, 1 k-point): from 18 s (charged cell) to 27 s (spin-polarised) on 16 vCPUs (Intel Xeon), summing to 91 s.", "Our DFT code, r²SCAN single point (72 atoms, 1 k-point): 14 s on 4 vCPUs (Intel Xeon).", "Our DFT code, r²SCAN single point with band energies (9 atoms, 6×6×6 k-mesh, bands at 18 k-points): 6 s on 4 vCPUs (Intel Xeon).", "Its runs, timed or not, include those on the perfect crystal, and any on an element, but not those behind its hull of competing phases."]}}